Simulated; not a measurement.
{"formula": "Ba4GeP4", "space_group": "P-43n", "property": "band gap under pressure", "method": {"name": "r²SCAN+rVV10, from cells of slightly less and more volume with the shape and atoms relaxed, at 0 K", "program": "dft", "known_error": "In our tests of r²SCAN on nine mostly stiff crystals without moments, the gap's dE/d ln V was on average 1.0 eV from the measured one and its dE/dP 7 meV per GPa, though a soft crystal's error per GPa can be many times that."}, "notes": ["The remaining notes are on the crystal's structure and ground state.", "The gap in r²SCAN+rVV10 is typically 20 to 30% too narrow, by our tests."], "values": {"gap_slope_with_pressure_meV_per_GPa": -23.6, "gap_slope_with_log_volume_eV": 1.06, "least_direct_gap_slope_with_log_volume_eV": 1.01, "hydrostatic_bulk_modulus_GPa": 44.8}, "structure": {"cell": {"a": 13.096}, "sites": [["Ba", "8e", 0.1451, 0.1451, 0.1451], ["Ba", "24i", 0.0949, 0.3549, 0.8675], ["Ge", "2a", 0, 0, 0], ["Ge", "6c", 0.25, 0.5, 0], ["P", "8e", 0.3956, 0.3956, 0.3956], ["P", "24i", 0.1035, 0.3489, 0.6119]], "relaxed_in": "r²SCAN+rVV10", "starting_structure": "a calculated one from the Materials Project"}, "ground_state": {"method": "r²SCAN+rVV10", "program": "dft", "energy_above_hull_meV_per_atom": 0, "band_gap_eV": 1.24, "magnetic_order": "none"}, "notes_on_the_results": {"notes": ["With 2% less and more volume (steps of 0.02 in ln V), and the shape and atoms relaxed, the pressure changes by +0.94 and −0.85 GPa, which is a bulk modulus of 44.8 GPa.", "The r²SCAN+rVV10 gap changes by −21 meV when squeezed and by +21 meV when stretched, so dE/d ln V is 1.06 eV and dE/dP is −23.6 meV per GPa.", "The least direct gap changes by −21 meV when squeezed and by +20 meV when stretched, so its dE/d ln V is 1.01 eV and its dE/dP is −22.5 meV per GPa."]}, "run_times": {"this_property": ["r²SCAN+rVV10 relaxation in a fixed cell, 3 runs (72 atoms, 3×3×3 k-mesh): from 57 s (1 step) to 2.0 min (3 steps) on 16 vCPUs (AMD EPYC), summing to 4.6 min.", "r²SCAN+rVV10 single point with band energies, 4 runs (72 atoms, 4 k-points, bands at 22 k-points): 97 s to 1.8 min each on 16 vCPUs (AMD EPYC), summing to 6.8 min.", "Together these used 3.0 vCPU-hours."]}}